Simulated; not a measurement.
{"formula": "K", "space_group": "Im-3m", "property": "sound speeds, the Debye temperature, and rough estimates of the thermal conductivity", "method": {"name": "Christoffel's equation for sound, starting from the crystal as relaxed in PBEsol", "program": "dft", "run_in": "PBEsol", "by_quantity": ["Debye temperature, longitudinal speed of sound, transverse speed of sound: PBEsol, from the elastic constants"], "in_general": "The elastic constants, from strained cells in the ground state's own method, give the speeds and the Debye temperature. Cahill's model gives the conductivity of a glass, and Slack's formula a rough one for the crystal, with no scattering calculated and the anharmonicity guessed from Poisson's ratio. In our test on 51 measured crystals, with r²SCAN's elastic constants, Slack's was typically off by a factor of 2.6, either way. The ground state's own program gives the stresses. Our own scripts fit the elastic constants to them, and apply the published formulas."}, "values": {"longitudinal_sound_speed_of_a_polycrystal_in_km/s": 2.45, "shear_sound_speed_of_a_polycrystal_in_km/s": 1.2, "Debye_mean_of_the_sound_speeds_in_km/s": 1.26, "highest_sound_speed_in_any_direction_in_km/s": 2.88, "lowest_sound_speed_in_any_direction_in_km/s": 0.64, "acoustic_impedance_of_a_polycrystal_in_MRayl": 2.2, "Debye_temperature_from_the_elastic_constants_in_K": 90, "least_lattice_thermal_conductivity_at_300_K_by_Cahill's_model_in_W/(m_K)": 0.16, "lattice_thermal_conductivity_at_300_K_by_Slack's_formula_in_W/(m_K)": null}, "structure": {"cell": {"a": 5.213}, "sites": [["K", "2a", 0, 0, 0]], "relaxed_in": "PBEsol", "starting_structure": "a measured one from the Crystallography Open Database"}, "notes_on_the_results": {"notes": ["Sound, from the elastic constants by the DFT code's PBEsol: in a polycrystal 2.45 km/s lengthwise and 1.20 in shear, from a bulk modulus of 3.7 GPa, a shear modulus of 1.3 GPa and a density of 0.92 g/cm³. Its acoustic impedance is 2.2 MRayl.", "The three waves' speeds in km/s are 2.15, 1.77 and 1.77 along a. Over all directions they range from 0.64 to 2.88.", "Debye temperature: 90 K, from a mean speed of 1.26 km/s, which is over the single crystal's directions and weights the slowest waves most.", "Cahill's model gives 0.16 W/(m K) at 300 K for the conductivity that its lattice would have as a glass, which is roughly the least that it could have.", "In PBEsol it is a metal, whose electrons carry and scatter heat, so Slack's estimate is left out."]}, "run_times": {"this_calculation": ["PBEsol relaxation in a fixed cell for the elastic constants, 2 runs (1 atom, 18×18×18 k-mesh, 1 step): 5 s each on 4 vCPUs (AMD EPYC)."]}}